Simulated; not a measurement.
{"property": "binding energies and charge levels of a defect pair", "host": "monoclinic HfO₂", "formula": "HfO2", "space_group": "P2_1/c", "defect": "In on a site of Hf next to In on a site of Hf", "symbol": "In_Hf–In_Hf", "method": "The defects' values and the gaps are calculated by DFT, and not measured. The main ones are the hybrid HSE06's, with PBE0's and r²SCAN's beside them where those were obtained. The program is the DFT code, a plane-wave PAW code, at 420 eV, with one mean-value k-point in each supercell. In every functional the cell is held at r²SCAN's lattice, and the host's sites and the distances between them are r²SCAN's. At each charge r²SCAN relaxed many starts in the small cell (sites, bonds made or broken, spins and random moves), and the best of those in the main cell. HSE06 then relaxed the best few at the charges that might be stable, with further starts where a carrier might settle on one atom. PBE0, whose gap is wider, relaxed HSE06's lowest states again. Charged cells have Kumagai and Oba's correction (Phys. Rev. B 89, 195205), by our own code, with the static permittivity. Band edges are the perfect crystal's in the same functional, a hybrid's from a coarse mesh plus r²SCAN's change to a fine one, and they aren't shifted to the measured gap. As a check of the size, r²SCAN's lowest structures were relaxed again in the large cell. There is no spin–orbit coupling, dispersion term or vibrational energy. Each run's spin is collinear and fixed. Open shells with no net spin were tried only on dangling bonds in a covalent crystal, or where some moments had turned over by themselves. Holes on separate anions were mostly tried only with parallel spins, so their net spin is undecided.", "known_error": "Against 60 measured levels of pairs, most of them in Si and none a deep one in an oxide, this method's HSE06 missed by 0.09 eV on average and by at most 0.42, so close levels or spins may be in the wrong order, and 14 of the 60 came out metastable or at or beyond a band's edge. Against 18 measured binding energies HSE06 missed by 0.21 eV on average and by at most 0.74, nearly always binding too strongly. Other functionals' values weren't checked against measurements. Levels in wide-gap oxides and nitrides are probably less sure, since they move with the share of exact exchange. The large cell moved about 95% of r²SCAN's levels and bindings by 0.09 eV or less, though it tends to move a layered host's further. Searching 61 defects again, with three times the random moves, found a lower state in HSE06 for 5 of them, by 0.2 to 0.5 eV, and at 7 of 183 stable charges.", "definitions": "The two parts are nearest neighbours of their kinds of site, and an interstitial lies beside its partner or on an atom beside it. A binding energy is the separate parts' energy less the pair's, so it's positive where they attract. At a fixed charge the parts share it in the cheapest way that their counted states allow, which may leave a hole (h⁺) or an electron (e⁻) to the crystal. At a given Fermi level each has its own stable charge, and electrons come and go at that level. A neutral defect is the lowest of its neutral state and its charged ones with their carriers given to the crystal, at the band's edge or self-trapped. Each charge has the lowest sites, shape and spin that were found for it, so a level may join states on unlike sites. Levels are thermodynamic. Stable charges, structures and unlabelled values are HSE06's. A level at or just beyond an edge is of a localised state, and may lie inside the real gap, above all where HSE06's is too narrow. Another functional's values are for the same charges, from its own valence band, and may lie outside its own gap. They're left out where no such state was obtained in it, or its lowest isn't counted. A state isn't counted if a carrier has over 30% of its weight spread on the far half of the atoms, so shallow, hydrogen-like levels are missing, and such a donor or acceptor shows as charged across the gap. Nor is one in which the host breaks down at an extreme charge, by joining its anions with more holes than the parts bring or by further atoms leaving their sites, though most that have a milder charge's shape do count, as do most pairs with v_O at +2. Such states weren't searched in full. A state's energy is its cell's less the perfect cell's, with its electrons exchanged at the valence band's top and no reservoir for its atoms. Its nearest atoms are in Å from its middle. An atom's moment is the spin in its share of the cell, which can be a neighbour's dangling bond's. A small v is a vacancy.", "notes_with_values_in_HSE06_unless_they_name_another_method": ["Some of these results are doubtful; see the notes after them."], "band_gap_eV": {"HSE06": 5.69, "PBE0": 6.45, "r2SCAN": 4.59}, "binding_energies": {"at_fixed_charge": [{"reaction": "In_Hf(0) + In_Hf(0) → In_Hf–In_Hf(0)", "doubt": "Undecided, since in HSE06 it would move by -0.4 eV with the rearranged states that aren't counted.", "binding_eV": {"HSE06": 1.28, "PBE0": 1.29, "r2SCAN": 0.54, "r2SCAN_in_the_large_cell": 0.61}}, {"reaction": "In_Hf(-1) + In_Hf(-1) → In_Hf–In_Hf(-2)", "binding_eV": {"HSE06": -0.17, "PBE0": -0.17, "r2SCAN": -0.16, "r2SCAN_in_the_large_cell": -0.16}}], "by_fermi_level_in_HSE06": [{"fermi_level": "the host's own trapped hole's", "reaction": "In_Hf(+1) + In_Hf(+1) + 2 e⁻ → In_Hf–In_Hf(0)", "doubt": "Undecided, since in HSE06 it would move by -1.0 eV with the rearranged states that aren't counted.", "binding_eV": {"HSE06": 0.79}}, {"fermi_level": "mid-gap", "reaction": "In_Hf(-1) + In_Hf(-1) → In_Hf–In_Hf(-2)", "binding_eV": {"HSE06": -0.17}}, {"fermi_level": "the conduction band's bottom", "reaction": "In_Hf(-1) + In_Hf(-1) → In_Hf–In_Hf(-2)", "binding_eV": {"HSE06": -0.17}}], "between_neutral_defects_in_HSE06": {"binding_eV": {"HSE06": 1.28}, "with_their_carriers_in_the_crystal": []}, "further_apart_in_r2SCAN": {"charge": -2, "about": "Some pairings beyond nearest neighbours, on the nearest pair's kinds of site, each relaxed once at its spin, with no search. A negative energy means that it's bound more strongly.", "pairings": [{"sites_apart_Å": 4.54, "energy_above_the_nearest_pair_eV": {"r2SCAN": -0.03}}]}}, "stable_charges_in_HSE06": [0, -2], "charge_transition_levels": [{"transition": "(0/-2)", "above_valence_band_eV": {"HSE06": 1.29, "PBE0": 1.68, "r2SCAN": 0.44, "r2SCAN_in_the_large_cell": 0.45}, "below_conduction_band_in_HSE06_eV": 4.39}], "levels_of_metastable_charges_between": [{"transition": "(0/-1)", "above_valence_band_eV": {"HSE06": 1.68, "r2SCAN": 0.62}, "below_conduction_band_in_HSE06_eV": 4.0}, {"transition": "(-1/-2)", "above_valence_band_eV": {"HSE06": 0.9, "r2SCAN": 0.27}, "below_conduction_band_in_HSE06_eV": 4.78}], "parts_alone": {"In_Hf": {"stable_charges_in_HSE06": [1, 0, -1], "charge_transition_levels": [{"transition": "(+1/0)", "above_valence_band_eV": {"HSE06": 0.35, "PBE0": 0.73}, "below_conduction_band_in_HSE06_eV": 5.34}, {"transition": "(0/-1)", "above_valence_band_eV": {"HSE06": 0.57, "PBE0": 0.95, "r2SCAN": 0.09, "r2SCAN_in_the_large_cell": 0.07}, "below_conduction_band_in_HSE06_eV": 5.11}]}}, "states": [{"method": "HSE06", "charge": 0, "stable_for_fermi_levels_eV": [0.0, 1.29], "net_spin_μB": 0, "structure": "One In lies on a 7-fold site of Hf, with 7 O at 2.08 to 2.42 Å. One In lies on a 7-fold site of Hf, with 6 O at 2.08 to 2.30 Å. Those two atoms are 3.60 Å apart. Of the host's other atoms, these have drawn together: O–O from 2.79 to 1.46 Å.", "energy_eV": {"HSE06": 20256.071}, "of_which_Kumagai_Oba_correction_eV": 0, "nearest_atoms": ["In -0.24 -1.20 1.32", "In 0.24 1.20 -1.32", "O 2.01 2.15 -0.78", "O -0.88 -2.59 -0.10", "O 1.42 -0.43 -1.89", "O 1.61 -2.11 1.70", "O -0.43 2.65 -2.69", "O 0.96 0.54 1.68", "O -1.21 0.03 -0.24", "O -1.28 -2.62 2.61", "O -1.69 0.09 2.45", "O -0.83 2.73 0.00", "O -0.91 0.05 -2.94", "O 0.92 0.02 3.04"], "next_state_found": {"method": "HSE06", "higher_by_eV": {"HSE06": 0.56}, "net_spin_μB": 0, "structure": "One O lies between the sites, with 1 O at 1.45 Å, 2 Hf at 2.11 to 2.69 Å and 1 In at 2.37 Å. One In lies on a 7-fold site of Hf, with 7 O at 2.09 to 2.37 Å. One In lies on a 7-fold site of Hf, with 7 O at 2.10 to 2.37 Å. A 3-fold site of O is empty, 1.19 Å from the O, 4.46 Å from the In and 2.10 Å from the In."}}, {"method": "HSE06", "charge": -1, "stable_for_fermi_levels_eV": null, "net_spin_μB": 1, "structure": "One In lies on a 7-fold site of Hf, with 7 O at 2.11 to 2.31 Å. One In lies on a 7-fold site of Hf, with 7 O at 2.11 to 2.37 Å. Those two atoms are 3.57 Å apart. Its largest moments, in μB, are 0.86 on O.", "energy_eV": {"HSE06": 20257.755}, "of_which_Kumagai_Oba_correction_eV": 0.292}, {"method": "HSE06", "charge": -2, "stable_for_fermi_levels_eV": [1.29, 5.69], "net_spin_μB": 0, "structure": "One In lies on a 7-fold site of Hf, with 7 O at 2.10 to 2.42 Å. One In lies on a 7-fold site of Hf, with 7 O at 2.09 to 2.39 Å. Those two atoms are 3.93 Å apart.", "energy_eV": {"HSE06": 20258.658}, "of_which_Kumagai_Oba_correction_eV": 0.762, "nearest_atoms": ["In -0.21 1.46 1.30", "In 0.21 -1.46 -1.30", "O 2.01 -0.42 -1.02", "O 1.57 0.41 1.61", "O 0.93 3.06 0.54", "O 1.36 -3.07 -2.07", "O -0.97 0.07 -0.14", "O -0.49 -0.02 -2.78", "O 0.97 -2.19 0.64", "O 0.53 2.17 3.27", "O -1.84 2.64 2.29", "O -1.42 -2.65 -0.31", "O -1.37 -0.10 2.52", "O -1.00 -2.60 -3.02", "O -1.44 2.62 -0.43"], "next_state_found": {"method": "HSE06", "higher_by_eV": {"HSE06": 0.02}, "net_spin_μB": 0, "structure": "One In lies on a 7-fold site of Hf, with 7 O at 2.10 to 2.42 Å. One In lies on a 7-fold site of Hf, with 7 O at 2.10 to 2.42 Å. Those two atoms are 3.41 Å apart."}}, {"method": "HSE06", "charge": -3, "stable_for_fermi_levels_eV": null, "net_spin_μB": 1, "structure": "One In lies on a 7-fold site of Hf, with 7 O at 2.10 to 2.57 Å. One In lies on a 7-fold site of Hf, with 7 O at 2.04 to 2.57 Å. Those two atoms are 3.80 Å apart. Its largest moments, in μB, are 0.40 on In.", "energy_eV": {"HSE06": 20264.835}, "of_which_Kumagai_Oba_correction_eV": 1.378}, {"method": "HSE06", "charge": -4, "stable_for_fermi_levels_eV": null, "net_spin_μB": 0, "structure": "One In lies 0.45 Å from a 7-fold site of Hf, with 7 O at 2.24 to 2.78 Å. One In lies on a 7-fold site of Hf, with 6 O at 2.05 to 2.33 Å. Those two atoms are 3.52 Å apart. Of the host's other atoms, these have drawn together: O–Hf from 3.57 to 2.43 Å.", "energy_eV": {"HSE06": 20270.635}, "of_which_Kumagai_Oba_correction_eV": 2.13}, {"method": "HSE06", "charge": -5, "stable_for_fermi_levels_eV": null, "net_spin_μB": 1, "structure": "One In lies on a 7-fold site of Hf, with 7 O at 2.07 to 2.48 Å. One In lies on a 7-fold site of Hf, with 6 O at 2.17 to 2.73 Å. Those two atoms are 3.33 Å apart. Its largest moments, in μB, are 0.33 on Hf.", "energy_eV": {"HSE06": 20277.359}, "of_which_Kumagai_Oba_correction_eV": 3.164}, {"method": "HSE06", "charge": -6, "stable_for_fermi_levels_eV": null, "net_spin_μB": 0, "structure": "One In lies on a 7-fold site of Hf, with 7 O at 2.06 to 2.57 Å. One In lies 0.36 Å from a 7-fold site of Hf, with 5 O at 2.17 to 2.60 Å. Those two atoms are 3.41 Å apart.", "energy_eV": {"HSE06": 20283.829}, "of_which_Kumagai_Oba_correction_eV": 4.298}], "search": {"charges_tried": [-6, -5, -4, -3, -2, -1, 0, 1], "r2SCAN_relaxations_in_the_small_cell": 438, "r2SCAN_relaxations_in_the_main_cell": 53, "HSE06_relaxations": 35}, "host_crystal": {"lattice": "relaxed in r²SCAN", "primitive_cell_Å": ["5.1140 0.0000 -0.0063", "0.0000 5.1815 0.0000", "-0.8642 0.0000 5.2243"], "atoms_Å": ["Hf 0.8923 0.2168 1.5230", "Hf 3.3574 4.9648 3.6950", "Hf 3.7896 2.8075 1.0828", "Hf 0.4602 2.3740 4.1351", "O -0.1845 3.8465 2.7241", "O 4.4343 1.3350 2.4938", "O 4.0022 1.2557 5.1060", "O 0.2476 3.9258 0.1120", "O 1.6318 0.8613 3.4243", "O 2.6180 4.3202 1.7937", "O 2.1859 3.4521 4.4058", "O 2.0639 1.7294 0.8121"], "static_permittivity_in_r2SCAN_xx_yy_zz": [19.8, 18.3, 15.0], "supercells": {"small": {"atoms": 96, "nearest_image_Å": 10.6}, "main": {"atoms": 144, "nearest_image_Å": 12.4, "matrix": [[-1, 2, -1], [1, 2, 1], [2, -1, -1]], "k_point": [0.23, -0.23, -0.208]}, "large": {"atoms": 288, "nearest_image_Å": 15.9}}}, "notes_on_the_results": {"notes_with_values_in_HSE06_unless_they_name_another_method": ["In_Hf–In_Hf(+1) has a state in which atoms of the host have joined or left their sites to take the further holes, which isn't counted. It would lie under the less positive charges for a Fermi level below 0.61 eV.", "In_Hf(+1) has a state in which atoms of the host have joined or left their sites to take the further holes, which isn't counted. It would lie under the less positive charges for a Fermi level below 0.79 eV. The state that is given lies 0.66 eV above it.", "In_Hf(+2) has a state in which atoms of the host have joined or left their sites to take the further holes, which isn't counted. It would lie under the less positive charges for a Fermi level below 0.59 eV.", "In HSE06 the host traps a hole by itself, 0.10 eV from the band's edge, so a further one that a defect holds no more than 0.05 eV deeper isn't counted."]}, "run_times": ["search of many r²SCAN relaxations, four at a time, in the small cell, 9 runs (96 atoms): 1,421 to 2,912 s each on 16 vCPUs (AMD EPYC).", "r²SCAN relaxation, in the main cell, 55 runs: 76 to 763 s each on 8 vCPUs (AMD EPYC, Intel Xeon).", "HSE06 band edges, in the primitive cell (12 atoms): 17 s on 32 vCPUs (AMD EPYC).", "r²SCAN band edges, in the primitive cell, 2 runs (12 atoms): 8 to 42 s each on 32 vCPUs (AMD EPYC).", "HSE06 relaxation, in the main cell, 36 runs: 7 to 40 s each on one H100.", "r²SCAN relaxation, in the large cell: 94 s on 32 vCPUs (AMD EPYC).", "r²SCAN relaxation, in the large cell, 2 runs: 6 to 7 s each on one H100.", "PBE0 relaxation, in the main cell, 3 runs: 6 to 7 s each on one H100.", "PBE0 band edges, in the primitive cell (12 atoms): 15 s on 32 vCPUs (AMD EPYC)."]}